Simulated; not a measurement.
{"material": "amorphous Zr₅₇Al₃₂Nb₁₁ oxide", "nominal_atomic_percent": {"Al": 11.05, "Nb": 3.8, "O": 65.46, "Zr": 19.69}, "how_its_cells_were_made": "The learned potential PET-MAD-S 1.6 cooled 6 melts of about 101 atoms (starting temperature 3600 to 3900 K) at 78 to 86 K/ps, with its pressure corrected to DFT's, to 45% of their starting temperature, and then to 300 K in a few ps. VASP, in r²SCAN+rVV10 without spin, then relaxed each glass's atoms and volume at 0 K. Springs kept the hot anions from pairing. So fast a quench leaves more disorder than a real glass has, and the composition may really crystallise or unmix.", "cell": "Number 6 of 6. One cell's values scatter about the glass's.", "atoms_in_the_cell": {"Al": 12, "Nb": 4, "O": 68, "Zr": 20}, "structure": {"method": "A learned potential's quench, last relaxed in r²SCAN+rVV10 by our DFT code.", "cubic_cell_side_angstrom": 10.606, "positions_angstrom": {"Al": [[4.2, 4.06, 0.86], [4.55, 2.01, 8.86], [2.69, 2.05, 6.79], [3.5, 9.59, 9.85], [6.34, 8.64, 0.76], [6.55, 2.94, 10.59], [9.21, 1.23, 4.72], [8.25, 4.17, 4.73], [7.68, 7.61, 8.92], [2.66, 6.24, 10.05], [1.94, 2.99, 1.87], [0.75, 0.54, 0.21]], "Nb": [[7.88, 0.32, 9.99], [8.51, 3.83, 7.69], [5.42, 0.74, 5.51], [9.37, 6.9, 3.93]], "O": [[2.8, 2.39, 5.03], [0.63, 3.68, 2.84], [7.67, 5.95, 4.25], [6.16, 4.46, 1.05], [8.8, 8.8, 4.1], [0.42, 6.95, 3.03], [9.29, 6.98, 9.46], [6.48, 1.52, 9.36], [0.64, 9.96, 2.69], [2.67, 8.0, 10.18], [10.55, 8.39, 0.82], [6.73, 6.94, 0.01], [1.21, 3.33, 6.93], [9.86, 4.98, 4.6], [2.59, 1.46, 2.49], [4.12, 5.76, 0.39], [3.95, 10.13, 5.27], [3.06, 3.01, 8.28], [1.06, 1.18, 9.18], [8.82, 5.18, 1.93], [9.57, 10.6, 5.94], [1.89, 0.46, 6.61], [7.25, 4.44, 6.21], [2.53, 3.51, 0.26], [1.8, 6.92, 6.87], [3.9, 9.37, 8.18], [10.26, 7.27, 5.58], [7.34, 10.13, 1.35], [5.44, 0.01, 3.27], [2.17, 10.17, 0.48], [1.46, 5.32, 8.93], [3.86, 7.46, 5.51], [9.65, 2.53, 8.32], [3.2, 9.63, 2.76], [1.42, 6.27, 0.79], [7.14, 9.14, 9.71], [5.54, 2.42, 4.41], [3.92, 0.83, 9.98], [9.13, 2.82, 5.64], [6.49, 6.61, 7.94], [1.65, 8.96, 4.94], [4.98, 3.49, 9.83], [2.22, 4.96, 5.06], [7.34, 4.14, 9.19], [5.48, 2.02, 1.38], [0.38, 1.53, 4.48], [8.76, 0.04, 8.43], [0.72, 9.05, 7.9], [4.76, 9.35, 0.52], [5.92, 7.81, 2.34], [9.63, 5.22, 7.5], [3.47, 3.89, 2.48], [8.57, 7.51, 2.06], [4.55, 1.62, 7.01], [0.56, 2.15, 0.87], [9.65, 0.06, 0.27], [7.39, 0.7, 4.76], [8.0, 2.14, 0.7], [3.04, 7.25, 3.04], [10.16, 4.29, 10.6], [6.34, 8.11, 5.2], [6.36, 10.37, 6.77], [4.53, 4.76, 6.28], [7.9, 3.24, 3.26], [3.87, 6.0, 8.57], [5.36, 5.51, 3.85], [8.54, 8.13, 7.37], [9.03, 0.96, 2.9]], "Zr": [[4.08, 0.49, 1.49], [6.95, 1.38, 2.76], [0.03, 0.33, 7.64], [1.85, 8.3, 1.52], [1.93, 0.23, 4.09], [0.63, 3.49, 4.95], [1.83, 6.96, 4.61], [10.03, 6.37, 0.68], [2.7, 5.01, 7.24], [9.35, 9.55, 2.11], [5.62, 5.55, 9.53], [9.5, 3.23, 1.7], [4.16, 3.89, 4.35], [4.6, 8.48, 3.79], [6.8, 5.97, 2.26], [7.88, 9.36, 5.92], [2.7, 8.96, 6.79], [1.0, 3.3, 9.48], [5.97, 6.2, 5.85], [10.42, 7.17, 7.65]]}}, "density": {"method": "The volume that VASP's r²SCAN+rVV10 gave after the learned potential's quench.", "known_error": "It was 4% from the measured density (root mean square) in 45 oxide glasses and dense films.", "g_per_cm3": 5.02}, "thermal_conductivity": {"method": "Calculated by the harmonic theory of Allen and Feldman, in r²SCAN+rVV10 without spin, by our plane-wave PAW DFT code. That relaxed the cell's atoms again at its volume, to 0.003 eV/Å, and found its force constants by perturbation theory, at 500 eV and Γ. They were interpolated to 4×4×4 wavevectors, with the long-ranged forces of the Born charges. A mode's diffusivity sums its couplings to the others by the heat flux, and we gave that sum's delta function a Gaussian's standard deviation of 1.2 meV, which is four spacings of the lower half of the modes. The modes have Bose–Einstein statistics, and the structure is frozen at every temperature. Anharmonicity, the long free paths of sound waves, any electrons' heat and a film's interfaces are left out.", "known_error": "It usually reads low, and it failed its check on films. For about 55 bulk oxide glasses at room temperature, it gave a median 0.8 of the measured value, and 0.65 to 1.1 for eight in ten. About a quarter of those were measured as diffusivities, which we multiplied by our own heat capacities. For 19 oxide and nitride films the median was 0.8 too, but that range was 0.5 to 1.6, and it predicted the changes between one laboratory's films no better than assuming none. In–Zn and In–Ga–Zn oxides read 0.45 to 0.75, and no oxide of Hf or Zr could be checked. Other temperatures are nearly unchecked, and the cold values can be much lower still, as Si₃N₄'s was at 100 K.", "at_300_k_w_per_m_k": 1.08, "along_x_y_and_z_at_300_k_w_per_m_k": [1.1, 1.1, 1.03], "by_temperature_w_per_m_k": {"100 K": 0.469, "150 K": 0.696, "200 K": 0.866, "250 K": 0.99, "300 K": 1.08, "400 K": 1.19, "500 K": 1.25, "600 K": 1.29}}, "dielectric_response": {"method": "Perturbation theory in r²SCAN+rVV10 by our DFT code, on a shifted 2×2×2 mesh, with the ions' part from the harmonic modes at Γ. One soft mode can dominate that part in a cell.", "known_error": "These weren't themselves checked against measurements. In 356 oxide cells both constants were a median 2% above those of a method in VASP, whose static constant erred by about 25% against measured oxides. That one was 1.6 to 1.8 times too high for five of nine films with much La or Zr, and only 0.4 to 0.6 of the four highest measured constants, those of Nb₂O₅, SrTa₂O₆, LaLuO₃ and a bismuth borate.", "electronic_dielectric_constant": 4.37, "static_dielectric_constant": 21.0, "mean_born_charges_e": {"Al": 3.13, "Nb": 5.47, "O": -2.38, "Zr": 5.11}}, "run_times": ["r²SCAN+rVV10 relaxation, perturbation theory with a field and Allen–Feldman sums in our DFT code (104 atoms): 527 s on 16 vCPUs (AMD EPYC)."]}